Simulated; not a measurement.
{"formula": "Sr2FePdO6", "space_group": "R-3", "property": "phonon spectrum", "method": {"name": "harmonic phonons by finite displacements in r²SCAN+U", "program": "The DFT code for the forces and phonopy 4.13 for the interpolation, with our own scripts for the force constants and sums", "known_error": "In our tests on crystals that r²SCAN makes magnetic metals, the highest optical frequency at Γ, without any longitudinal shift, was typically 4% from the measured one and at worst 19% (12 crystals), but it gave a stable ferromagnet (hcp Co) a large imaginary mode in two programs."}, "notes": ["The force constants are from frozen waves at 4 distinct wavevectors, on a superlattice that is at least 11 Å across.", "The k-mesh stands for a supercell 44 Å across, and not the 48 or more that we aim at in a metal, to keep within our limits on one calculation's memory and time. The softest waves were calculated again with more k-points.", "In its magnetic state the force constants repeat in a cell 2 times the primitive one, in which modes are counted.", "The electrons are smeared by 0.15 eV, which weakens any anomaly that comes from the Fermi surface.", "The modes are counted in a larger cell than the crystal's primitive one, and each wave holds several of the crystal's own. So Γ, the zone's boundary and a wave that doubles the cell are here the larger cell's, and no frequency counts as the crystal's value at one of those.", "The sums over the modes are given whether or not the crystal survives to each temperature, and leave out anharmonicity, thermal expansion, the electrons' part and the spins' part.", "The forces are those of its calculated ferrimagnetic order at 0 K.", "The k-points can move a metal's low modes far: in our tests a denser mesh raised one by half in one metal, and made a large imaginary one real in another.", "An instability that the Fermi surface causes between the calculated wavevectors could be missed, as could a weak one to a uniform strain.", "The Debye temperature is that of a Debye spectrum with the same mean frequency, and can lie far from the usual one, which rests on the sound waves.", "Wavevectors q are in the reciprocal axes of the conventional cell.", "The remaining notes are on the crystal's structure and ground state.", "r²SCAN+U can choose the wrong magnetic order, or give one to a crystal that really has none."], "caution": "Some of these results are doubtful; see the notes after them.", "structure": {"cell": {"a": 5.573, "c": 13.441}, "sites": [["Sr", "6c", 0, 0, 0.2501], ["Fe", "3a", 0, 0, 0], ["Pd", "3b", 0, 0, 0.5], ["O", "18f", 0.0013, 0.4569, 0.7493]], "relaxed_in": "r²SCAN+U (U = 2.5 eV on Fe)", "starting_structure": "a calculated one from the Alexandria database"}, "values": {"has_imaginary_modes": false, "highest_frequency_cm-1": 657, "dispersion_in_the_larger_cell_cm-1": {"(ζ, 0, 0)": {"ζ = 0": [0, 0, 0, 55, 55, 99, 99, 103, 107, 107, 110, 133, 136, 156, 156, 157, 157, 172, 172, 174, 174, 182, 202, 217, 226, 226, 235, 235, 238, 247, 257, 257, 261, 271, 271, 305, 326, 326, 326, 332, 334, 344, 344, 352, 352, 372, 372, 372, 484, 484, 531, 531, 542, 544, 544, 575, 576, 577, 577, 653], "ζ = 3/4*": [55, 69, 80, 81, 89, 107, 111, 115, 117, 120, 123, 124, 139, 141, 146, 149, 159, 162, 165, 166, 175, 179, 215, 223, 229, 231, 234, 237, 240, 246, 252, 255, 271, 281, 289, 298, 308, 311, 320, 328, 333, 338, 353, 356, 365, 367, 385, 389, 482, 489, 526, 530, 539, 542, 551, 570, 573, 578, 582, 656], "ζ = 3/2": [50, 69, 76, 92, 104, 106, 110, 112, 114, 116, 116, 125, 135, 136, 152, 153, 153, 160, 169, 175, 202, 218, 221, 228, 232, 234, 237, 239, 247, 251, 261, 268, 276, 282, 283, 285, 292, 302, 319, 319, 330, 332, 351, 360, 360, 386, 398, 400, 485, 493, 524, 527, 540, 543, 551, 558, 572, 580, 588, 657]}, "(ζ, ζ, 0)": {"ζ = 0": [0, 0, 0, 55, 55, 99, 99, 103, 107, 107, 110, 133, 136, 156, 156, 157, 157, 172, 172, 174, 174, 182, 202, 217, 226, 226, 235, 235, 238, 247, 257, 257, 261, 271, 271, 305, 326, 326, 326, 332, 334, 344, 344, 352, 352, 372, 372, 372, 484, 484, 531, 531, 542, 544, 544, 575, 576, 577, 577, 653], "ζ = 1/3*": [74, 85, 87, 96, 99, 105, 107, 108, 109, 112, 113, 115, 142, 145, 150, 159, 165, 174, 178, 183, 189, 200, 217, 225, 229, 234, 237, 238, 255, 257, 261, 264, 270, 278, 280, 294, 298, 304, 311, 314, 331, 334, 339, 352, 390, 390, 395, 396, 488, 490, 524, 526, 528, 551, 552, 557, 579, 581, 586, 656], "ζ = 1/2": [50, 69, 76, 92, 104, 106, 110, 112, 114, 116, 116, 125, 135, 136, 152, 153, 153, 160, 169, 175, 202, 218, 221, 228, 232, 234, 237, 239, 247, 251, 261, 268, 276, 282, 283, 285, 292, 302, 319, 319, 330, 332, 351, 360, 360, 386, 398, 400, 485, 493, 524, 527, 540, 543, 551, 558, 572, 580, 588, 657]}, "(0, 0, ζ)": {"ζ = 0": [0, 0, 0, 55, 55, 99, 99, 103, 107, 107, 110, 133, 136, 156, 156, 157, 157, 172, 172, 174, 174, 182, 202, 217, 226, 226, 235, 235, 238, 247, 257, 257, 261, 271, 271, 305, 326, 326, 326, 332, 334, 344, 344, 352, 352, 372, 372, 372, 484, 484, 531, 531, 542, 544, 544, 575, 576, 577, 577, 653], "ζ = 3/8*": [30, 30, 57, 73, 73, 84, 84, 108, 112, 112, 113, 128, 137, 155, 155, 159, 159, 166, 166, 173, 175, 175, 188, 222, 227, 227, 234, 234, 238, 249, 257, 257, 270, 270, 277, 302, 317, 325, 326, 326, 340, 340, 340, 358, 358, 370, 371, 371, 483, 483, 528, 528, 545, 549, 549, 567, 575, 575, 583, 654], "ζ = 3/4": [58, 58, 61, 61, 99, 99, 100, 103, 103, 104, 117, 121, 140, 147, 153, 153, 158, 158, 166, 166, 171, 171, 200, 206, 228, 228, 234, 234, 243, 259, 259, 259, 268, 268, 292, 298, 305, 318, 329, 329, 333, 333, 344, 365, 365, 368, 368, 368, 482, 482, 526, 526, 551, 553, 553, 561, 574, 574, 585, 655]}}, "density_of_states": {"bin_width_cm-1": 40, "percent_of_modes": [0, 4, 14, 10, 8, 9, 11, 9, 9, 7, 0, 0, 3, 9, 6, 0, 2]}, "mean_frequency_cm-1": 285, "mean_frequency_by_element_cm-1": {"Sr": 126, "Fe": 226, "Pd": 246, "O": 355}, "debye_temperature_of_the_mean_frequency_K": 547, "widest_gap_cm-1": 80, "branch_groups": [{"branches": 48, "range_cm-1": [0, 401], "kinetic_energy_percent": {"O": 51, "Sr": 25, "Fe": 12, "Pd": 11}}, {"branches": 2, "range_cm-1": [481, 496], "kinetic_energy_percent": {"O": 92}}, {"branches": 9, "range_cm-1": [519, 588], "kinetic_energy_percent": {"O": 95}}, {"branches": 1, "range_cm-1": [653, 657], "kinetic_energy_percent": {"O": 96}}], "zero_point_energy_meV_per_atom": 53.0, "vibrational_free_energy_meV_per_atom": {"50 K": 53, "100 K": 51, "200 K": 39, "298 K": 19, "600 K": -82, "1000 K": -273}, "vibrational_entropy_J_per_K_mol_atoms": {"50 K": 1.6, "100 K": 6.3, "200 K": 15.9, "298 K": 23.6, "600 K": 39.4, "1000 K": 51.7}, "isochoric_heat_capacity_J_per_K_mol_atoms": {"50 K": 3.8, "100 K": 10.1, "200 K": 17.6, "298 K": 20.8, "600 K": 23.7, "1000 K": 24.5}, "isochoric_specific_heat_at_298_K_J_per_g_K": 0.48, "mean_on_site_force_constant_N_per_m": {"Sr": 94, "Fe": 181, "Pd": 487, "O": 141}, "rms_displacement_along_one_axis_at_298_K_Å": {"Sr": 0.088, "Fe": 0.067, "Pd": 0.058, "O": 0.102}, "rms_displacement_along_one_axis_at_0_K_Å": {"Sr": 0.042, "Fe": 0.039, "Pd": 0.03, "O": 0.063}, "rms_displacement_by_axis_at_298_K_Å": {"Sr": {"c": 0.088, "perpendicular to c": 0.088}, "Fe": {"c": 0.067, "perpendicular to c": 0.067}, "Pd": {"c": 0.059, "perpendicular to c": 0.057}, "O": {"c": 0.108, "perpendicular to c": 0.099}}}, "ground_state": {"method": "r²SCAN+U", "program": "dft", "energy_above_hull_meV_per_atom": 37, "magnetic_order": "ferrimagnetic"}, "notes_on_the_results": {"notes": ["At Γ the optical modes are at 55 (×2), 99 (×2), 103, 107 (×2), 110, 133, 136, 156 (×2), 157 (×2), 172 (×2), 174 (×2), 182, 202, 217, 226 (×2), 235 (×2), 238, 247, 257 (×2), 261, 271 (×2), 305, 326, 326 (×2), 332, 334, 344 (×2), 352 (×2), 372, 372 (×2), 484 (×2), 531 (×2), 542, 544 (×2), 575, 576, 577 (×2) and 653 cm⁻¹.", "On the zone's boundary, where a wave doubles the cell, the lowest mode at each point is 50 cm⁻¹ at q = (1/2, 0, 1/2), 58 cm⁻¹ at q = (0, 0, 3/4) and 65 cm⁻¹ at q = (0, 1/2, 1/4). The softest has 57% of its kinetic energy on O and 42% on Sr. O moves furthest.", "It's calculated as a metal, without LO–TO splitting, so if the real crystal has a gap, the top of each band of modes may be too low.", "The dispersion's lines are in the reciprocal axes of the conventional cell, and run from Γ up to the wave that doubles the cell in which modes are counted, so each point also has the modes that are folded onto it. A point with * is interpolated, which is least sure for the lowest branches, and can make a real mode imaginary.", "The remaining notes are on the crystal's structure and ground state.", "In its magnetic order, a distortion shifts atoms by up to 0.02 Å, which is averaged out in the structure that is given.", "The crystal comes out as a metal with its U, which suits insulators: a U favours moments, and an order of charges or orbitals that would open a gap can be missed."]}, "run_times": {"this_property": ["r²SCAN+U single point, 131 runs (spin-polarised): from 19 s (20 atoms, 256 k-points) to 16 min (40 atoms, 324 k-points) on 16 vCPUs, summing to 9.5 h.", "phonopy, phonon spectrum and thermal properties from given force constants (20 atoms): 4 s on 4 vCPUs (Intel Xeon).", "phonopy, phonon density of states from given force constants (20 atoms): 2 s on 4 vCPUs (Intel Xeon).", "phonopy, phonon dispersion from given force constants (20 atoms): 1 s on 4 vCPUs (Intel Xeon).", "Together these used 152 vCPU-hours."]}}